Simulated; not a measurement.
{"formula": "Sr2Au4ZnSn3", "space_group": "P-4m2", "property": "Mössbauer parameters", "of": {"nucleus": "119Sn"}, "method": {"name": "r²SCAN", "program": "dft", "known_error": "In our tests its isomer shifts missed 27 measured ones by 0.12 mm/s on average, and its splittings were typically a quarter off, and too large for tin(II)."}, "notes": ["The parameters are for atoms at rest. Velocities are for the γ ray of 23.87 keV. The splitting has the sign of eQVzz, for the excited level's tabulated quadrupole moment Q of −132 mb (Stone, IAEA, INDC(NDS)-0833, 2021). A site's number counts its element's sites in the structure's order.", "The isomer shift is against CaSnO₃ or SnO₂, from the density at the nucleus by a straight line that is fitted to the measured shifts of 27 sites. How well it ranks similar crystals hasn't been tested.", "Spin–orbit coupling is left out, which can move the gradients at and beside Au and Sn. In our tests it moved some heavy elements' by next to nothing, and Bi's in Bi₂Se₃ by over half."], "values": {"sites": {"Sn1": {"isomer_shift_mm_per_s": 1.81, "quadrupole_splitting_mm_per_s": 0.32, "Vzz_1e21_V_per_m2": -3.88, "asymmetry": 0, "Vzz_axis": "along c"}, "Sn2": {"isomer_shift_mm_per_s": 1.89, "quadrupole_splitting_mm_per_s": -0.21, "Vzz_1e21_V_per_m2": 2.58, "asymmetry": 0.04, "Vzz_axis": "along c (towards a neighbouring Au)"}}, "mean_isomer_shift_mm_per_s": 1.86}, "structure": {"cell": {"a": 4.66, "c": 11.1}, "sites": [["Sr", "2g", 0, 0.5, 0.2476], ["Au", "1a", 0, 0, 0], ["Au", "1b", 0.5, 0.5, 0], ["Au", "2g", 0, 0.5, 0.6236], ["Zn", "1c", 0.5, 0.5, 0.5], ["Sn", "1d", 0, 0, 0.5], ["Sn", "2g", 0, 0.5, 0.8664]], "relaxed_in": "r²SCAN", "starting_structure": "a calculated one from the Alexandria database"}, "ground_state": {"method": "r²SCAN", "program": "dft", "energy_above_hull_meV_per_atom": 7, "magnetic_order": "none"}, "notes_on_the_results": {"notes": ["At Sn1, a coarser mesh of k-points changes the quadrupole splitting by 0.03 mm/s.", "At Sn2, a coarser mesh of k-points changes the quadrupole splitting by 0.02 mm/s.", "By Löwdin's projections, Sn1's valence shell holds 1.50 s and 3.25 p electrons, of which the p orbital along the axis of Vzz holds 1.06 electrons, and the two across it 1.10 each on average; Sn2's valence shell holds 1.48 s and 3.08 p electrons, of which the p orbital along the axis of Vzz holds 0.99 electrons, and the two across it 1.05 each on average. These counts move charge from anions to cations, so they compare only between sites with like neighbours, and to about 0.03 electron. In our tests an imbalance of under 0.2 electron followed the gradient poorly. In a few test crystals an s electron was worth about +3.6 mm/s of shift, and a p electron −0.4."]}, "run_times": {"this_property": ["r²SCAN single point with electric field gradients (10 atoms, 1,620 k-points): 33 s on 16 vCPUs (AMD EPYC).", "r²SCAN single point with electric field gradients (10 atoms, 768 k-points): 61 s on 4 vCPUs (AMD EPYC).", "r²SCAN single point (10 atoms, 384 k-points): 44 s on 4 vCPUs (AMD EPYC).", "Together these used 16 vCPU-minutes."]}}